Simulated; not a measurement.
{"formula": "Tl3Y2PuTe6", "space_group": "C2/m", "property": "Bader charges", "method": {"name": "r²SCAN+rVV10, with Bader's analysis of the density", "program": "our DFT code", "known_error": "In our tests on over 100 crystals, our DFT code's and VASP's mean charges of an element differed by 0.01 e in the median, and by about 0.3 e at most, in perchlorates, where our DFT code's match a calculation with all the electrons."}, "notes": ["A Bader charge is not an oxidation state: in a salt it's usually smaller, and in an alloy it also counts how the atoms share the space.", "Our own script averages the atoms' charges, and gives any maximum of the density on a bond between two like atoms of a non-metal or metalloid to those atoms.", "The values leave out spin–orbit coupling.", "The remaining notes are on the crystal's structure and ground state.", "A partly filled 5f shell has several states in r²SCAN, and a calculation can end in one that is up to 0.1 eV per atom above the lowest, with another gap and another ranking of the magnetic orders.", "r²SCAN+rVV10 can choose the wrong magnetic order, or give one to a crystal that really has none."], "caution": "The crystal's structure or ground state is in some doubt; see the notes after the results.", "structure": {"cell": {"a": 7.693, "b": 13.397, "c": 8.458, "beta": 107.83}, "sites": [["Tl", "2a", 0, 0, 0], ["Tl", "4g", 0, 0.3352, 0], ["Y", "4h", 0, 0.1669, 0.5], ["Pu", "2d", 0, 0.5, 0.5], ["Te", "4i", 0.2339, 0, 0.7161], ["Te", "8j", 0.2414, 0.3306, 0.7172]], "relaxed_in": "r²SCAN+rVV10", "starting_structure": "a calculated one from the Alexandria database"}, "values": {"mean_charges_e": {"Tl": 0.5, "Y": 1.85, "Pu": 1.58, "Te": -1.13}, "mean_basin_volumes_Å3": {"Tl": 32.1, "Y": 16.7, "Pu": 23.4, "Te": 43.7}}, "ground_state": {"method": "r²SCAN+rVV10", "program": "our DFT code", "energy_above_hull_meV_per_atom": 0, "magnetic_order": "antiferromagnetic"}, "notes_on_the_results": {"notes": ["The remaining notes are on the crystal's structure and ground state.", "The ground state's moments on plutonium are the spins alone, without the orbital moments that spin–orbit coupling brings. The real moments on plutonium, and their order, may be quite different, or they may vanish.", "The ground state's band edges weren't searched for again with spin–orbit coupling, so its gap with that may be too wide.", "In r²SCAN+rVV10, a gap as narrow as this crystal's is often half the real one, or less."]}, "run_times": {"this_property": ["Our DFT code, r²SCAN+rVV10 single point with Bader charges (24 atoms, 60 k-points, spin-polarised): 5.0 min on 16 vCPUs (Intel Xeon)."]}}